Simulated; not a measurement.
{"formula": "RbAuScTe3", "space_group": "P2_1/m", "property": "orbital make-up of the electronic states", "method": {"name": "r²SCAN+rVV10, with Löwdin's projections of the states", "program": "our DFT code", "known_error": "In our tests on 61 crystals, our DFT code and VASP agreed within 0.05 eV on a centre and 1 point on a share nine times in ten, but another choice of orbitals often changes a share by 10 to 60% of itself, and typically moves a centre by 0.1 eV, or by 0.3 for an early metal's d and 0.7 for a metal's p."}, "notes": ["Our DFT code projects the states on free atoms' orbitals, made orthogonal by Löwdin's method, and our own script averages over energy, so counts and shares are approximate.", "A shell's centre is the mean energy of the middle 80% of its filled states, over all its element's atoms, and its marks are the means around their 10% and 90% points. Its count includes its share of the bonds, so a formally empty shell has one too.", "Energies are from the Fermi level, and states are counted down to −12 eV, or −17 for Rb 4p, Sc 3d, Te 5s and Te 5p. A shell may have gaps between its marks, so its centre is a mean and needn't be a level. Weight in a distant band can pull a mark far out, and the centre too.", "Densities of states are of both spins, and are converged to about 5%, except beside narrow peaks and in dips. Those at the Fermi level are averaged over about 0.1 eV, so beside a steep edge they take in its tail.", "The empty d shell of Rb isn't projected on, though those of Ca, Sr and Ba are. So the other atoms' figures take in part of that weight, and can read up to about a fifth higher than they would beside one of those three.", "The rest of the states lies in shells that aren't named, such as most elements' outer s, or in no orbital, as between the atoms. Most metals' empty p shells aren't projected on, so their neighbours' counts and shares take in part of that weight.", "The d shell of Sc is wide enough to take in part of the neighbours' states, so its weight in the filled states and at the Fermi level can be too high.", "These states are calculated without spin–orbit coupling, which would split Au 5d, Rb 4p and Te 5p."], "values": {"filled_shells": {"Rb 4p": {"electrons_per_atom": 6.0, "centre_eV": -11.23, "lower_mark_eV": -11.6, "upper_mark_eV": -10.8}, "Au 5d": {"electrons_per_atom": 9.7, "centre_eV": -4.03, "lower_mark_eV": -5.2, "upper_mark_eV": -1.8}, "Sc 3d": {"electrons_per_atom": 1.7, "centre_eV": -1.87, "lower_mark_eV": null, "upper_mark_eV": -0.7}, "Te 5s": {"electrons_per_atom": 1.8, "centre_eV": -10.69, "lower_mark_eV": -11.7, "upper_mark_eV": -8.1}, "Te 5p": {"electrons_per_atom": 4.6, "centre_eV": -2.04, "lower_mark_eV": -4.5, "upper_mark_eV": -0.5}}, "states_at_the_fermi_level_per_eV_per_atom": 0.29, "mean_states_per_eV_per_atom_in_ranges_from_the_fermi_level": {"−1.5 to 0 eV": 0.88, "−0.3 to 0 eV": 0.43, "0 to 0.3 eV": 0.23, "0 to 1.5 eV": 0.11}, "shares_at_the_fermi_level_percent": {"Te 5p": 76, "Au 5d": 12, "Sc 3d": 8, "Te 5s": 1, "the rest": 4}, "states_at_the_fermi_level_per_eV_per_atom_of_its_element": {"Au 5d": 0.21, "Sc 3d": 0.13, "Te 5s": 0.005, "Te 5p": 0.45}}, "structure": {"cell": {"a": 9.559, "b": 4.138, "c": 10.559, "beta": 113.06}, "sites": [["Rb", "2e", 0.2173, 0.25, 0.2569], ["Au", "2e", 0.0767, 0.25, 0.6036], ["Sc", "2e", 0.6781, 0.25, 0.149], ["Te", "2e", 0.1191, 0.25, 0.8737], ["Te", "2e", 0.5384, 0.25, 0.8472], ["Te", "2e", 0.7556, 0.25, 0.4455]], "relaxed_in": "r²SCAN+rVV10", "starting_structure": "a calculated one from the Alexandria database"}, "ground_state": {"method": "r²SCAN+rVV10", "program": "our DFT code", "energy_above_hull_meV_per_atom": 56, "magnetic_order": "none"}, "notes_on_the_results": {"notes": ["Part of Sc 3d lies far down, among the s bands, which pull its lower mark down to −6.7 eV, so that isn't given as a value.", "Within 1.5 eV of the Fermi level the density of states, per eV and atom and averaged over about 0.1 eV, is highest (1.33) at −1.45 eV. It stays above half of that from −1.93 to −0.33 eV, which reaches beyond those 1.5 eV. Unaveraged, it is under 0.002, as in a gap or a very light band, from about +0.98 to +1.58 eV."]}, "run_times": {"this_property": ["Our DFT code, r²SCAN+rVV10 single point with density of states (12 atoms, 144 k-points, 896-point k-mesh for the density of states): 49 s on 16 vCPUs (AMD EPYC)."]}}